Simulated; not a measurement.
{"material": "amorphous Sc₀.₇Sn₀.₃O₁.₆₅ on Si", "family": "amorphous insulators on silicon, germanium and other cubic channels", "design": {"channel": "Si", "host": "Sc", "guest": "Sn", "share": 0.3, "nitrogen": 0}, "what": "one cell of amorphous Sc₀.₇Sn₀.₃O₁.₆₅", "formula": "Sc28Sn12O66", "method": "Quenched from the melt with the learned potential PET-MAD, which also gave the vibrations, and relaxed with its cell in r²SCAN (our DFT code). The gap with vibrations is from one snapshot, so its difference from the gap at rest is noisy. A gap is at Γ. It passes over one filled level for every 20 anions, and up to as many empty ones that are spread over fewer than ten atoms. Our DFT code is version 0.2.0, and VASP is version 6.6.1, in our patched build r10. PET-MAD gives forces in two ways, as the gradient of its energy and by a quicker direct prediction, which needn't agree with it. This cell was quenched with the gradient, and the glasses in the method's own check against measurements with the direct forces. The optical permittivity is from r²SCAN in VASP.", "check_against_measurements": {"summary": "This method failed its check, against internal photoemission from one group on 12 channels and photoemission from seven groups on silicon. Between channels, a change in the insulator's conduction edge over the channel's valence edge was 0.68 eV off (root mean square), where 0.5 was allowed and predicting no change gives 0.70. A change of insulator was 0.69 eV off for electrons, against 0.64, and 0.87 for holes, against 0.92. Without silica, both were about twice as far off as predicting no change. Against internal photoemission, the conduction edges of insulators other than silica lay 0.5 eV too low on silicon, on average, and 0.5 eV too high on germanium. Barriers for holes were 0.7 eV too high on average, and Al₂O₃'s and HfO₂'s on silicon 0.9 to 2.3 eV too high. Nine of the alloy channels weren't compared, SiGe among them. The channel's gap, which the barrier for electrons subtracts, is unchecked, as are the density, the permittivity and the bonds.", "properties": {}}, "caveats": ["By our own rule, a cell is partly crystallised if its cations' strongest Bragg peak is over half a perfect crystal's. Glassy ones have 0.15 to 0.4 of it, and some lie between.", "The hybrid's gaps of these glasses can miss those of real films by about 2 eV either way. Silica's is 9.9 eV against a measured 8.9 (Afanas'ev and Stesmans, 2000)."], "quench_ps": 13.8, "partly_crystallised": false, "density_g_cm3": 4.481, "optical_permittivity_zz": 3.95, "gap_ev": {"r2scan": 3.4, "hse06": 4.435, "dielectric_dependent_pbe0": 5.211, "dielectric_dependent_pbe0_with_vibrations": 4.989}, "cations": {"Sc": {"anions_around": 5.786, "median_bond_angstrom": 2.104}, "Sn": {"anions_around": 5.417, "median_bond_angstrom": 2.041}}, "largest_force_left_ev_angstrom": 0.018, "structure_from_learned_potential": {"lattice_angstrom": [[11.158, 0.0, 0.0], [0.0, 11.158, 0.0], [0.0, 0.0, 11.158]], "sites_fractional": [["Sn", 0.1922, 0.2733, 0.2048], ["Sc", 0.8818, 0.6395, 0.1215], ["Sc", 0.74, 0.9994, 0.4257], ["Sn", 0.0052, 0.5108, 0.5617], ["O", 0.9503, 0.6854, 0.5492], ["Sn", 0.9604, 0.9744, 0.1626], ["Sn", 0.7171, 0.0914, 0.1026], ["Sc", 0.7758, 0.3214, 0.5588], ["O", 0.4331, 0.2624, 0.8168], ["O", 0.0595, 0.6276, 0.0965], ["O", 0.7592, 0.2612, 0.1646], ["Sn", 0.4638, 0.0941, 0.4542], ["O", 0.2649, 0.7863, 0.4544], ["Sn", 0.5005, 0.8671, 0.6843], ["O", 0.4861, 0.71, 0.5942], ["O", 0.0418, 0.3695, 0.1866], ["O", 0.4382, 0.579, 0.3935], ["O", 0.3378, 0.4279, 0.571], ["O", 0.9367, 0.6145, 0.3042], ["Sc", 0.201, 0.8579, 0.6129], ["O", 0.2616, 0.9068, 0.1626], ["Sc", 0.6024, 0.273, 0.2709], ["O", 0.3372, 0.9341, 0.6989], ["O", 0.8345, 0.9202, 0.8354], ["O", 0.88, 0.9182, 0.5498], ["Sn", 0.4739, 0.2035, 0.9948], ["Sc", 0.8728, 0.4925, 0.8544], ["Sc", 0.141, 0.6353, 0.8148], ["O", 0.6765, 0.601, 0.4969], ["Sc", 0.2907, 0.6136, 0.5135], ["Sc", 0.5801, 0.7382, 0.4371], ["O", 0.2013, 0.2072, 0.3693], ["O", 0.3912, 0.0555, 0.9345], ["O", 0.2172, 0.2608, 0.7298], ["O", 0.6176, 0.1111, 0.3707], ["O", 0.6662, 0.9233, 0.0549], ["Sc", 0.7709, 0.5225, 0.3674], ["O", 0.542, 0.4305, 0.2068], ["O", 0.6969, 0.5044, 0.8366], ["Sc", 0.2397, 0.2692, 0.537], ["Sc", 0.2379, 0.0395, 0.0358], ["O", 0.475, 0.6085, 0.0615], ["O", 0.5183, 0.7823, 0.272], ["O", 0.4505, 0.272, 0.3981], ["Sc", 0.5051, 0.4222, 0.4759], ["Sc", 0.3483, 0.8246, 0.2955], ["O", 0.0523, 0.2451, 0.5705], ["Sc", 0.6451, 0.5165, 0.0594], ["O", 0.1632, 0.0735, 0.8722], ["O", 0.6087, 0.4168, 0.6249], ["Sc", 0.9176, 0.7808, 0.3793], ["O", 0.6653, 0.1526, 0.9383], ["O", 0.1412, 0.5347, 0.4412], ["O", 0.2558, 0.5174, 0.8873], ["O", 0.8722, 0.8112, 0.1751], ["Sn", 0.5891, 0.3612, 0.7987], ["Sc", 0.3176, 0.1097, 0.7726], ["O", 0.9551, 0.6505, 0.8125], ["O", 0.2481, 0.7443, 0.9243], ["O", 0.1137, 0.4719, 0.7028], ["O", 0.3658, 0.1476, 0.5913], ["O", 0.5183, 0.7562, 0.831], ["O", 0.8209, 0.1463, 0.5097], ["Sc", 0.1085, 0.5411, 0.2531], ["O", 0.7222, 0.6939, 0.0137], ["Sc", 0.0102, 0.987, 0.8735], ["Sc", 0.6137, 0.602, 0.6855], ["O", 0.5635, 0.3634, 0.9802], ["O", 0.5445, 0.1452, 0.1476], ["O", 0.0337, 0.9099, 0.3174], ["O", 0.2258, 0.6844, 0.6666], ["O", 0.7379, 0.8179, 0.3733], ["Sc", 0.1762, 0.0264, 0.3432], ["O", 0.5581, 0.9357, 0.5203], ["Sc", 0.6792, 0.8225, 0.8973], ["Sc", 0.1765, 0.7636, 0.0803], ["O", 0.109, 0.1037, 0.1766], ["Sc", 0.9084, 0.3138, 0.0763], ["O", 0.809, 0.0294, 0.2537], ["Sc", 0.3109, 0.4147, 0.7571], ["O", 0.8894, 0.4147, 0.6845], ["O", 0.302, 0.2147, 0.0775], ["O", 0.0665, 0.9071, 0.0284], ["Sc", 0.0385, 0.2975, 0.7488], ["O", 0.9314, 0.1194, 0.7495], ["O", 0.2654, 0.4353, 0.2294], ["Sn", 0.9744, 0.0802, 0.5723], ["O", 0.6109, 0.9724, 0.7748], ["O", 0.2668, 0.6686, 0.2201], ["O", 0.9644, 0.3388, 0.9065], ["O", 0.8945, 0.0878, 0.0298], ["Sn", 0.7487, 0.0843, 0.7963], ["O", 0.3521, 0.9993, 0.3581], ["O", 0.8329, 0.4763, 0.0426], ["Sc", 0.6819, 0.7924, 0.1803], ["O", 0.8939, 0.4245, 0.4551], ["O", 0.6988, 0.2345, 0.7153], ["Sc", 0.3977, 0.6374, 0.9043], ["O", 0.7129, 0.6061, 0.2172], ["O", 0.4682, 0.5136, 0.7817], ["O", 0.054, 0.8706, 0.7333], ["Sn", 0.8958, 0.7879, 0.6935], ["O", 0.7264, 0.7411, 0.7188], ["O", 0.6766, 0.3693, 0.4077], ["Sn", 0.4062, 0.5457, 0.216], ["O", 0.1304, 0.0094, 0.5232]]}, "structure_after_r2scan": {"lattice_angstrom": [[11.167, -0.162, 0.293], [-0.162, 11.132, 0.009], [0.293, 0.009, 11.158]], "sites_fractional": [["Sn", 0.1886, 0.2762, 0.2031], ["Sc", 0.8844, 0.641, 0.1187], ["Sc", 0.7371, 1.0, 0.4289], ["Sn", 0.0039, 0.5103, 0.5629], ["O", 0.9519, 0.6852, 0.5512], ["Sn", 0.9578, 0.9783, 0.1637], ["Sn", 0.7152, 0.0882, 0.1013], ["Sc", 0.7731, 0.3177, 0.5534], ["O", 0.4315, 0.2618, 0.8195], ["O", 0.0631, 0.6271, 0.0952], ["O", 0.7577, 0.2589, 0.1607], ["Sn", 0.4641, 0.092, 0.4561], ["O", 0.2725, 0.784, 0.4546], ["Sn", 0.4973, 0.866, 0.6888], ["O", 0.486, 0.708, 0.6009], ["O", 0.0418, 0.372, 0.184], ["O", 0.4377, 0.5819, 0.3935], ["O", 0.3416, 0.4325, 0.5732], ["O", 0.9376, 0.6194, 0.3033], ["Sc", 0.2044, 0.8615, 0.6108], ["O", 0.2524, 0.9147, 0.1735], ["Sc", 0.5999, 0.2739, 0.2698], ["O", 0.3376, 0.9359, 0.701], ["O", 0.8331, 0.9194, 0.8355], ["O", 0.8806, 0.9164, 0.5523], ["Sn", 0.4759, 0.1963, 0.9979], ["Sc", 0.8713, 0.4891, 0.8504], ["Sc", 0.1405, 0.6345, 0.8193], ["O", 0.6653, 0.5965, 0.4938], ["Sc", 0.2885, 0.6118, 0.5176], ["Sc", 0.5746, 0.7368, 0.437], ["O", 0.2044, 0.2061, 0.3635], ["O", 0.3893, 0.0523, 0.9339], ["O", 0.217, 0.2616, 0.7256], ["O", 0.6226, 0.1193, 0.3782], ["O", 0.6637, 0.9195, 0.0552], ["Sc", 0.7737, 0.5247, 0.3668], ["O", 0.5393, 0.4313, 0.2097], ["O", 0.6968, 0.5042, 0.8369], ["Sc", 0.2492, 0.2701, 0.5307], ["Sc", 0.2314, 0.0402, 0.0347], ["O", 0.477, 0.605, 0.0608], ["O", 0.5211, 0.7844, 0.2723], ["O", 0.4481, 0.2742, 0.4047], ["Sc", 0.5112, 0.4283, 0.4759], ["Sc", 0.3511, 0.828, 0.2928], ["O", 0.0596, 0.2451, 0.5646], ["Sc", 0.6465, 0.5158, 0.0592], ["O", 0.1614, 0.079, 0.8746], ["O", 0.6107, 0.4126, 0.6246], ["Sc", 0.9152, 0.7835, 0.3874], ["O", 0.667, 0.1456, 0.9384], ["O", 0.142, 0.5357, 0.4401], ["O", 0.2512, 0.5149, 0.8857], ["O", 0.8749, 0.8121, 0.1706], ["Sn", 0.5895, 0.3598, 0.7991], ["Sc", 0.317, 0.1129, 0.7732], ["O", 0.9547, 0.6519, 0.816], ["O", 0.2507, 0.7431, 0.9271], ["O", 0.1092, 0.4751, 0.7022], ["O", 0.3637, 0.1473, 0.5922], ["O", 0.5156, 0.7565, 0.8341], ["O", 0.8266, 0.1433, 0.5082], ["Sc", 0.1062, 0.5429, 0.2519], ["O", 0.7234, 0.6931, 0.0143], ["Sc", 0.0074, 0.9896, 0.8772], ["Sc", 0.6142, 0.6011, 0.6847], ["O", 0.5657, 0.3571, 0.9813], ["O", 0.5418, 0.1409, 0.1509], ["O", 0.023, 0.9204, 0.3205], ["O", 0.2241, 0.69, 0.6688], ["O", 0.7382, 0.8164, 0.379], ["Sc", 0.1793, 0.0261, 0.3351], ["O", 0.5553, 0.9353, 0.5198], ["Sc", 0.6765, 0.8183, 0.8979], ["Sc", 0.1763, 0.768, 0.0837], ["O", 0.1032, 0.1081, 0.1747], ["Sc", 0.9097, 0.3174, 0.0737], ["O", 0.7987, 0.0247, 0.25], ["Sc", 0.3145, 0.4113, 0.7588], ["O", 0.8873, 0.4082, 0.6814], ["O", 0.3031, 0.2146, 0.0779], ["O", 0.07, 0.9098, 0.0286], ["Sc", 0.0389, 0.2966, 0.743], ["O", 0.9331, 0.1189, 0.7457], ["O", 0.2629, 0.4382, 0.2276], ["Sn", 0.9782, 0.0793, 0.567], ["O", 0.6162, 0.9674, 0.7685], ["O", 0.2681, 0.6718, 0.2178], ["O", 0.9597, 0.3359, 0.9018], ["O", 0.8963, 0.0841, 0.0279], ["Sn", 0.7505, 0.0825, 0.7915], ["O", 0.3549, 0.0003, 0.359], ["O", 0.8341, 0.4779, 0.04], ["Sc", 0.6868, 0.7926, 0.1805], ["O", 0.893, 0.4292, 0.4547], ["O", 0.698, 0.2319, 0.7149], ["Sc", 0.3953, 0.6327, 0.9091], ["O", 0.7154, 0.6052, 0.2183], ["O", 0.4708, 0.5111, 0.7862], ["O", 0.055, 0.8756, 0.7332], ["Sn", 0.8994, 0.7887, 0.6971], ["O", 0.73, 0.7352, 0.7215], ["O", 0.6791, 0.3689, 0.4026], ["Sn", 0.4062, 0.548, 0.2192], ["O", 0.1337, 0.0068, 0.5183]]}, "run_times": ["r²SCAN and HSE06 on the channel's crystal in our DFT code (8 atoms): 26 s on 16 vCPUs (Intel Xeon).", "melt and quench of the insulator on the channel with PET-MAD, 10 runs (218 atoms): 755 to 2,742 s each on 16 vCPUs (AMD EPYC, Intel Xeon).", "r²SCAN relaxation of the stack in our DFT code, 10 runs (218 atoms): 132 to 396 s each on 16 vCPUs (AMD EPYC, Intel Xeon).", "melt, quench and vibrations of the glass with PET-MAD, on its energy's gradient, 6 runs (106 atoms): 4,299 to 4,426 s each on 4 vCPUs (AMD EPYC).", "r²SCAN relaxation of the glass in our DFT code, 6 runs (106 atoms): 90 to 235 s each on 16 vCPUs (AMD EPYC).", "levels of the glass in our DFT code, once with HSE06 and twice with dielectric-dependent PBE0, 6 runs (106 atoms): 251 to 629 s each on 16 vCPUs (AMD EPYC, Intel Xeon)."]}